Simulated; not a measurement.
{"molecule": "GaBrI", "what": "The cross section and rate for the ionisation of bromoiodogallium by electrons, with its polarisability, in the gas", "formula": "BrGaI", "about": "Each species is calculated as one molecule in vacuum, in its lowest form found. Molecules are chosen to fill series, and some have never been made.", "series": ["The ions of MBrI, in the gas", "The ions of GaIX, in the gas", "The ions of GaBrX, in the gas", "The ions of GaBrₙI, in the gas", "The ions of GaBr₂₋ₙIₙ, in the gas", "The ions of GaBrIₙ, in the gas"], "method": {"structure": "The lowest form found of the neutral, a doublet, from starts that the learned potential OrbMol-v2 proposed. It was relaxed in ωB97X-D3(BJ), in PySCF.", "cross_section": "The binary-encounter-Bethe (BEB) model of Kim and Rudd (Phys. Rev. A 50, 3954), a formula with no fitted constant, on the binding and kinetic energies of Hartree–Fock orbitals from PySCF 2.15.1. Those are in def2-TZVP. The level with the largest share (94%) of the orbital that ωB97X-D3(BJ)'s ion lacks is moved to ωB97M-V's vertical ionisation energy, as is any that lies above that, and the others keep Hartree–Fock's energies, which are often too deep. The rates depend strongly on those levels, so they're rougher than the peak. It's the total over all the ions that a collision gives, but leaves out excitation followed by autoionisation. Orbitals of like energies are listed together. Atoms beyond Ne have that basis uncontracted, and SBKJC core potentials, after Huo and Kim (Chem. Phys. Lett. 319, 576). Ionisation from those cores is left out.", "on_G₀W₀'s_levels": "The same sum, on ωB97X-D3(BJ)'s orbitals in that basis, with their binding energies from PySCF's G₀W₀ (density-fitted, by analytic continuation), and with no level moved. Each estimates a band of the photoelectron spectrum, without spin–orbit coupling, though beyond about 20 eV a real band often breaks up into satellites. Levels that DFT puts deeper than 40 eV only keep DFT's energies, and are marked so. A level's make-up is Löwdin's, in the free atoms' orbitals. Each spin has levels of its own, which only roughly stand for the ion's multiplets.", "dipole_and_polarisability": "ωB97M-V without its VV10 term, in PySCF, with all electrons in x2c-TZVPPall and diffuse functions. The polarisability is the electronic part alone, from the dipole in small static fields."}, "checks_against_measurements": ["On 13 measured peak cross sections of main-group molecules (etchants, CO2 and halides of Si, Ga, Ge and Sn), BEB on Hartree–Fock's levels is off by a mean of 1.54 Å² (20.6%), and it misses the limits that were set beforehand (20% in values, 50% in their differences, and 85% of those with the right sign). Its mean signed error is -9.8%, and its largest is 3.71 Å². Its differences between related molecules are 38% off, and 10 of the 11 that are clearly not zero have the right sign. On those 13, BEB on G₀W₀'s levels is off by 22.7%, and misses the limits too. On 7 more (alcohols, oxides of nitrogen and C2H2), which are too few to judge, the two are off by 12.5% and 20.6%, or 16.1% and 19.5% with a rough value for SiMe4.", "The rates, and the cross sections away from the peak, aren't checked.", "On 240 measured photoelectron bands up to 20 eV, of 50 small closed-shell molecules with no metal (matched in order), G₀W₀ is off by a mean of 0.24 eV (1.6%) and at most 1.0 eV, which passes the limit of 3% that was set beforehand. On 58 measured first bands of closed shells, many with heavy atoms, G₀W₀ is off by a mean of 0.15 eV (1.3%) and at most 0.5 eV, which passes the limit of 3% that was set beforehand. Radicals' aren't checked.", "On 16 measured polarisabilities (of hydrides, halides, three metallocenes and OsO4), ωB97M-V is off by a mean of 0.31 Å³ (3.6%), which passes the limit of 6% that was set beforehand, as do its trends. It had no case like this one, so this counts as unchecked."], "vertical_ionisation_energy_eV": {"ωB97M-V": 8.55, "PBE0-D3(BJ)": 8.52, "r²SCAN-D4": 8.59, "B2GP-PLYP-D3(BJ)": 8.43, "CCSD(T)": 8.43}, "Hartree–Fock_orbitals_[binding_eV,kinetic_eV,electrons]": [[9.1, 20.7, 1, "moved to the ionisation energy"], [10.5, 14.2, 3], [10.6, 13.7, 1], [11.6, 18.0, 2], [11.8, 17.5, 3], [12.7, 18.5, 1], [14.7, 18.1, 1], [15.9, 17.9, 1], [24.2, 12.6, 1], [24.7, 12.8, 1], [27.9, 19.5, 2], [33.7, 351.1, 10], [124.9, 166.7, 6], [180.9, 88.6, 2]], "BEB_cross_section_Å²": {"10 eV": 0.183, "12 eV": 1.02, "15 eV": 3.34, "20 eV": 6.52, "30 eV": 9.95, "50 eV": 12.0, "70 eV": 12.0, "100 eV": 11.1, "200 eV": 8.35, "500 eV": 4.82, "1000 eV": 2.94}, "its_peak": {"eV": 58, "Å²": 12.1}, "BEB_rate_coefficient_for_Maxwellian_electrons_m³_per_s": {"kT = 2 eV": {"value": 5.7e-16, "with_the_methods'_highest_and_lowest_ionisation_energies": [5.6e-16, 5.9e-16]}, "kT = 3 eV": {"value": 4.2e-15, "with_the_methods'_highest_and_lowest_ionisation_energies": [4.1e-15, 4.2e-15]}, "kT = 5 eV": {"value": 2.4e-14, "with_the_methods'_highest_and_lowest_ionisation_energies": [2.4e-14, 2.4e-14]}, "kT = 10 eV": {"value": 1.1e-13, "with_the_methods'_highest_and_lowest_ionisation_energies": [1.1e-13, 1.1e-13]}}, "on_G₀W₀'s_levels": {"G₀W₀_levels_[binding_eV,kinetic_eV,electrons,make-up]": [[8.6, 22.6, 1, "30% Ga 4s, 27% I 5p"], [10.1, 15.2, 3, "83% I 5p"], [10.3, 14.7, 1, "86% I 5p"], [11.1, 17.8, 3, "80% Br 4p"], [11.3, 17.6, 1, "72% Br 4p"], [11.4, 19.6, 1, "43% Br 4p, 37% I 5p"], [12.0, 19.8, 1, "43% Br 4p, 41% I 5p"], [14.1, 19.1, 1, "37% Ga 4s, 33% Br 4p"], [14.7, 19.1, 1, "45% Ga 4s, 28% Br 4p"], [21.3, 18.1, 2, "83% I 5s"], [23.8, 51.0, 1, "77% Br 4s"], [24.1, 57.0, 1, "76% Br 4s"], [27.5, 313.8, 1, "89% Ga 3d"], [27.5, 348.4, 9, "98% Ga 3d"], [106.7, 165.6, 6, "100% Ga 3p", "DFT's"], [157.6, 87.9, 2, "100% Ga 3s", "DFT's"]], "BEB_cross_section_Å²": {"10 eV": 0.164, "12 eV": 1.35, "15 eV": 3.87, "20 eV": 7.2, "30 eV": 10.8, "50 eV": 13.0, "70 eV": 12.9, "100 eV": 12.0, "200 eV": 9.02, "500 eV": 5.24, "1000 eV": 3.21}, "its_peak": {"eV": 58, "Å²": 13.1}, "BEB_rate_coefficient_for_Maxwellian_electrons_m³_per_s": {"kT = 2 eV": 6.7e-16, "kT = 3 eV": 4.8e-15, "kT = 5 eV": 2.7e-14, "kT = 10 eV": 1.2e-13}, "agreement": "Its first level, at 8.60 eV, is within 1% of ωB97M-V's vertical ionisation energy without its spin–orbit shift. Its peak is 8% above that on Hartree–Fock's levels, and its rate at kT = 3 eV is 15% above theirs."}, "in_ωB97M-V": {"dipole_moment_D": 1.47, "mean_polarisability_Å³": 13.9}, "atoms_in_ωB97X-D3(BJ)_Å": "Ga 0.000 0.000 0.000; Br 1.709 -1.534 -0.142; I -0.528 1.041 2.198", "run_times": ["ωB97X-D3(BJ) relaxations of a neutral species, with its vibrations, and its single points in four functionals and with spin–orbit coupling, and its ions at that structure, its Hartree–Fock orbitals and its dipole in small fields, in PySCF (3 atoms): 332 s on 4 vCPUs (AMD EPYC).", "ωB97X-D3(BJ) single points of a neutral and its cation, with the neutral's Hartree–Fock orbitals and G0W0 levels, in PySCF (3 atoms): 92 s on 4 vCPUs (AMD EPYC)."]}